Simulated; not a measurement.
{"step": "CH2C* → CH2* + C*", "face": "Mo(321)", "about": "Part of a network of reactions for the thermal atomic layer deposition of Mo on itself. The slab was cut from the crystal at rev-vdW-DF2's lattice (a = 3.149 Å), and is 8.2 Å thick, with its lowest 45% of atoms held. It has narrow (110) terraces, between close-packed steps. In rev-vdW-DF2's tests of this slab with Cl, CO and an adatom, a finer k-mesh than the energies' moved an energy of adsorption by up to 0.02 eV (0.9%), a wider cell (where the site was the same) by 0.010 eV (0.5%), and more held layers by 0.007 eV (0.4%), where the percentages are of those energies' mean size.", "method": "Plane-wave PAW DFT in our DFT code. rev-vdW-DF2 made the structures and vibrations, from starts that learned potentials proposed, and r²SCAN+rVV10, optB88-vdW and RPBE are single points on those structures. optB88-vdW is close kin to rev-vdW-DF2, so their agreement shows little, and RPBE has no dispersion, so it binds large fragments too weakly. A star marks what is adsorbed. Each fragment is alone in its cell on a clean face, where a film that grows is crowded and rough. Energies are electronic, with no zero-point energy unless they say so. The slab is Mo66, with its lowest 30 atoms held, in a cell of 1.11 nm² by 25 Å, with a dipole correction. Its k-mesh is 2×2 shifted for structures and 3×3 for energies, which are extrapolated from a Gaussian smearing of 0.2 eV. Each energy had a search for lower electronic states. rev-vdW-DF2's also tested for a magnet, and the other methods have spin only where it found one. Wavenumbers are with the slab held still, so by the reduced mass the stretch of a bond to one of its atoms is too low, by up to about half where that atom is much the lighter. Reactants and products are each at their lowest found, and apart, from runs that aren't among those timed here. Atoms count as bonded within 1.22 times the sum of their covalent radii plus 0.1 Å, and hollows of different stacking aren't told apart.", "search": "The learned potential PET-MAD began 18 scans and 40 guesses with the bonds half made, and refined the lowest, which it also tried at 24 other places. Another learned potential climbed from 32 copies of the lowest tops. DFT tried 2 of the lowest paths, and a lower one may exist. Moves between sites and conformers are taken to be faster than the step. One calculator jumped between all these structures, which is the likely cause of any warning on its trajectory's energy.", "known_errors": ["Against 15 barriers of small molecules on Ru, Rh, Ir and NiAl, derived from measurements (three are those of functionals that match molecular beams, one of them RPBE), the mean absolute error was 0.41 eV (46% of the mean size) in rev-vdW-DF2, 0.50 (55%) in r²SCAN+rVV10, 0.35 (39%) in optB88-vdW and 0.16 (18%) in RPBE. On average rev-vdW-DF2 put the 7 from the gas 0.56 eV (77%) too low, the 5 splittings on the surface 0.29 eV (31%) too low and the 3 recombinations 0.28 eV (22%) too high. In rev-vdW-DF2, 29 differences between them of over 0.2 eV (0.87 on average) were 58% off, and 86% had the right sign. So rev-vdW-DF2 missed our pass mark (0.2 eV and 25%, with differences under 50% off and 85% right in sign). RPBE met it. Trends between faces are barely tested. No measured case had a halogen, a precursor or a large ligand, or was on Mo or a silicide.", "A random 162 steps were searched again on PET-MAD alone, about three times as hard and from another seed. In rev-vdW-DF2 its top was over 0.1 eV lower (about 14% of a typical barrier) in 24, and that much higher in 11. Only 10 of the lower ones were converged saddles that lead to the products, and those were at most 0.5 eV lower.", "As a test of the program alone, VASP made r²SCAN+rVV10 single points on the same structures for 1099 steps of smaller fragments without spin. Its barriers differed from our DFT code's by a mean 0.004 eV (0.6% of their mean size), and by at most 0.03."], "outcome": "The top is a saddle that was converged on DFT's forces, with a negative curvature along its mode. DFT relaxations from its two sides gave the structures before and after it. Those could stop at 0.05 eV/Å, so either may be a shelf and no true minimum.", "top_above_the_reactants_eV": {"rev-vdW-DF2": 1.14, "r²SCAN+rVV10": 1.2, "optB88-vdW": 1.1, "RPBE": 1.03, "range": "0.17 eV, 15% of their mean size (0.10 eV without RPBE)"}, "reaction_energy_eV": {"rev-vdW-DF2": 0.25, "r²SCAN+rVV10": 0.18, "optB88-vdW": 0.24, "RPBE": 0.16, "range": "0.09 eV, 43% of their mean size (0.07 eV without RPBE)", "signs": "agree"}, "rates": {"about": "By transition-state theory, at kT/h over the highest in free energy of the top and the two sides, with no tunnelling, diffusion or count of equivalent paths. Where two fragments meet, a constant is per site, and is to be multiplied by both coverages. The adsorbate's atoms vibrate harmonically on a rigid slab, with imaginary modes and those under 50 cm⁻¹ raised to that, which understates the entropy of what is loosely bound.", "°C": [200, 300, 400], "forward": {"rev-vdW-DF2_zero_point_change_to_the_top_eV": -0.09, "rev-vdW-DF2_prefactor_over_the_top_at_300_°C_per_s": "2.0e+13", "log10_rate_constant_per_s": {"rev-vdW-DF2": [2.0, 4.0, 5.5], "r²SCAN+rVV10": [1.3, 3.5, 5.0], "optB88-vdW": [2.3, 4.3, 5.8], "RPBE": [3.2, 5.0, 6.3], "range": [1.9, 1.5, 1.3], "range_without_RPBE": [1.0, 0.8, 0.8]}}, "backward": {"rev-vdW-DF2_zero_point_change_to_the_top_eV": 0.01, "rev-vdW-DF2_prefactor_over_the_top_at_300_°C_per_s": "6.7e+12", "log10_rate_constant_per_s": {"rev-vdW-DF2": [3.2, 4.9, 6.1], "r²SCAN+rVV10": [1.9, 3.8, 5.2], "optB88-vdW": [3.5, 5.2, 6.3], "RPBE": [3.5, 5.1, 6.3], "range": [1.6, 1.4, 1.1], "range_without_RPBE": [1.6, 1.4, 1.1]}}}, "in_rev-vdW-DF2": {"apart": {"CH2C*": "C to 3 Mo (×2); H to 1 Mo", "CH2*": "C to 3 Mo; H to 1 Mo", "C*": "C to 4 Mo"}, "along_the_path": {"before": {"eV_against_the_top_on_the_structures_mesh": -1.06, "parting_C1–C2_Å": 1.47, "bonded": "C to 4 Mo; C to 2 Mo"}, "top": {"eV_against_the_top_on_the_structures_mesh": 0.0, "parting_C1–C2_Å": 2.18, "bonded": "C to 4 Mo; C to 2 Mo"}, "after": {"eV_against_the_top_on_the_structures_mesh": -0.77, "parting_C1–C2_Å": 3.05, "bonded": "C to 4 Mo; C to 2 Mo"}}, "at_the_top": {"bonds_to_the_slab_Å": {"C1–Mo(s)": [2.1, 2.1, 2.17, 2.18], "C2–Mo(s)": [2.1, 2.29]}, "own_bonds_Å": {"C2–H3": 1.11, "C2–H4": 1.1}, "bader_charge_e": -1.53, "bader_charges_e": {"C1": -1.04, "C2": -0.58, "H3": 0.04, "H4": 0.05}, "work_function_eV": {"clean": 4.45, "with_it": 4.4}, "d_band_centre_of_the_bonded_atoms_when_clean_eV": -0.19, "largest_move_of_a_slab_atom_Å": 0.23, "wavenumbers_cm-1": "384i 220 275 356 425 449 469 561 768 1279 2881 2967", "structure_Å": "C1 0.00 0.00 0.03; C2 -1.56 -0.35 1.51; H3 -1.29 -0.85 2.46; H4 -1.59 0.74 1.67; Mo(s) -1.26 0.66 -1.51; Mo(s) 0.84 -1.31 -1.48; Mo(s) 1.63 1.14 -0.65; Mo(s) -1.18 -1.84 0.06; Mo(s) -3.36 -0.13 0.10"}}, "run_times": ["a search for a fragment's poses with the learned potential PET-MAD (70 atoms): 170 s on 16 vCPUs (Intel Xeon).", "a search for a step's saddles with the learned potential PET-MAD (70 atoms): 433 s on 16 vCPUs (Intel Xeon).", "rev-vdW-DF2 search for a saddle and its ends in our DFT code, with the learned potential PET-MAD choosing the steps (70 atoms): 1,446 s on 16 vCPUs (Intel Xeon).", "rev-vdW-DF2 relaxation of a slab in our DFT code (66 atoms): 29 s on 16 vCPUs (AMD EPYC).", "rev-vdW-DF2 single point on a slab in our DFT code, with a search for lower electronic states, 3 runs (66 to 70 atoms): 16 to 1,383 s each on 16 vCPUs (AMD EPYC, Intel Xeon).", "r²SCAN+rVV10 single point on a slab in our DFT code, with a search for lower electronic states, 2 runs (66 to 70 atoms): 117 to 559 s each on 16 vCPUs (AMD EPYC, Intel Xeon).", "optB88-vdW single point on a slab in our DFT code, with a search for lower electronic states, 2 runs (66 to 70 atoms): 36 to 81 s each on 16 vCPUs (AMD EPYC, Intel Xeon).", "RPBE single point on a slab in our DFT code, with a search for lower electronic states, 2 runs (66 to 70 atoms): 34 to 167 s each on 16 vCPUs (AMD EPYC, Intel Xeon).", "searches for saddles and their ends with a learned potential, and not DFT (70 atoms): 15 s on one shared H100.", "rev-vdW-DF2 force constants of an adsorbate by finite differences in our DFT code (70 atoms): 807 s on 16 vCPUs (Intel Xeon)."]}